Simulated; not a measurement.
{"material": "amorphous SiO₂/largely crystalline HfO₂ with an oxide layer of 75% Gd and 25% Zr", "family": "dipole layers between amorphous silica and largely crystalline hafnia", "design": {"dopant": "Zr", "codopant": "Gd", "share": 75}, "added_cations_1e14_per_cm2": {"Gd": 5.44, "Zr": 1.81}, "method": "Learned potentials made this structure. NEP89 quenched the two films, and PET-MAD relaxed them, and then, with every mass set to 25 u, melted the middle of the stack at 5000 K, held it at 3200 K for 4.5 ps, cooled it to 1400 K in 9 ps and then to 100 K, and relaxed it. r²SCAN in VASP at 420 eV (PAW, Γ point, dipole correction) then relaxed it for up to 12 steps, towards 0.12 eV/Å. Atoms tagged 0 stayed where the potentials put them, and those tagged 2 moved as one body. A threshold shift is the vacuum step of a blank, which is the same stack with a layer of HfO₂, less this stack's. The learned potential is poor for open 4f shells, so it melted Y in place of Gd, and only the DFT relaxation tells the two apart. There Gd is trivalent, with its 4f electrons held in the core, so their levels are left out of the gap. Our DFT code has no PAW file of Eu, Gd or Yb with 4f in the core, so VASP calculated these cells. The undoped ones are our DFT code's.", "check_against_measurements": "This method missed its check: for six elements, differences between mean shifts were 0.32 V off, where 0.25 was allowed and predicting no change gives 0.44. That supports a large change's direction, and not its size. The other quantities are unchecked. Measured with Gd alone, in other stacks: about −0.35 V from a cap of unknown dose, though +0.11 V without the gate's silicon overlayer (Caraveo-Frescas et al., Applied Physics Letters, 2012). No measured shift was compared for Zr.", "limits": "There is no silicon channel, gate metal or fixed charge, and the layer was put at the interface by hand. The potentials have no explicit long-range electrostatics. PET-MAD's energies favour large dipoles more than r²SCAN's do, so it probably exaggerates differences between layers. The slab's free faces can set its gap. The melt's height is fixed by an assumed volume for each oxide, which the added thickness mostly repeats.", "note": "This is one small glass. Its step scatters from glass to glass by 0.6 to 1.2 V, depending on the layer, so only the mean of many is a prediction. A state's shares are of its weight inside VASP's PAW spheres, and another division would give other shares.", "zero_of_the_shifts": "The blank only adds HfO₂ to HfO₂, which should shift nothing, yet its vacuum step lies 0.26 ± 0.05 V from that of the stack with no layer, for an unknown cause. So the zero of these shifts is unsure by about that much, and those from the blank were mostly more negative than the measured ones. This layer's mean shift is negative from the blank and positive from the stack with no layer, so the calculation doesn't show which way it moves a threshold.", "threshold_shift_of_all_cells_V": {"mean": -0.244, "standard_error": 0.07, "cells": 128, "mean_from_the_stack_with_no_layer": 0.021}, "r2SCAN": {"vacuum_step_hafnia_less_silica_eV": -1.09, "slab_gap_eV": 4.5, "highest_filled_state_shares": {"Si": 0.0, "O": 0.91, "Hf": 0.07, "Gd": 0.0, "Zr": 0.02}, "lowest_empty_state_shares": {"Si": 0.0, "O": 0.14, "Hf": 0.85, "Gd": 0.0, "Zr": 0.01}, "threshold_shift_V": -0.992, "largest_force_left_eV_per_angstrom": 0.255, "dopants": {"Gd": {"effective_coordination_number": 4.62, "oxygen_bond_angstrom": 2.254, "share_of_its_oxygens_on_Si": 0.52, "share_of_its_oxygens_on_Hf": 0.3}, "Zr": {"effective_coordination_number": 4.47, "oxygen_bond_angstrom": 2.036, "share_of_its_oxygens_on_Si": 0.3, "share_of_its_oxygens_on_Hf": 0.6}}, "Si_O_Si_bridges": 40, "oxygens_on_one_Si": 16, "O_O_bonds": 0}, "structure_from_the_learned_potentials": {"cell_angstrom": [10.5, 10.5, 29.0], "elements": "Si Si Si O O Si O Si O O O O O Si O Si O Si O O O Si O O Si O O O O O Si Si Si O Si Si O Si O O O O Si O Si O O O O O Si Si O O O Si Si O O O Si O O Si O O O O O O O O Hf O O O Hf O O O O O O O O O O O Hf Hf O O O O Hf O Hf Hf Hf Hf Hf O O O O Hf O Hf O Hf Hf O O O O Hf O O Hf O Hf Hf Hf O O Hf Hf O Hf Hf O O O O Hf O O O O O O O O O O Gd Gd O O O O O O O O Gd O O O Zr O Gd Zr Gd Gd", "tags": "100000100111101010100010000011111100110000011010001111111110111101101000122212212212222111111221112121211212122211211122211221112212212111221221111111111111111111111", "positions_angstrom": [[5.451, 9.658, 11.675], [4.351, 6.326, 8.718], [2.448, 8.462, 7.87], [2.838, 4.144, 6.03], [7.627, 9.33, 5.172], [5.653, 1.527, 7.619], [5.109, 0.839, 8.949], [7.677, 0.293, 5.866], [6.146, 0.677, 6.3], [5.351, 0.607, 12.495], [8.47, 7.688, 12.461], [3.962, 6.314, 10.289], [3.167, 5.208, 14.126], [7.079, 5.138, 5.972], [9.802, 2.577, 14.81], [1.261, 4.443, 6.279], [9.89, 3.772, 9.935], [0.442, 7.311, 6.22], [4.181, 9.727, 10.667], [1.574, 8.473, 6.486], [0.241, 3.421, 5.478], [9.214, 2.897, 5.795], [5.885, 5.912, 13.057], [8.537, 1.519, 5.135], [8.112, 7.9, 5.802], [5.745, 7.101, 8.56], [7.882, 7.853, 7.423], [10.353, 6.924, 7.671], [0.572, 6.068, 9.985], [8.556, 2.747, 11.876], [0.138, 7.444, 9.22], [9.601, 2.369, 10.757], [8.142, 8.036, 10.921], [9.522, 8.331, 10.056], [7.291, 6.694, 8.412], [4.309, 4.074, 6.708], [3.149, 8.207, 16.642], [8.819, 1.285, 15.131], [3.362, 9.729, 8.218], [4.557, 2.524, 7.02], [8.149, 4.062, 5.41], [8.451, 0.153, 7.284], [8.473, 1.536, 8.152], [0.552, 1.818, 11.319], [3.749, 0.16, 9.434], [7.405, 5.312, 7.564], [1.411, 8.428, 9.13], [3.285, 7.091, 7.784], [7.002, 2.208, 8.222], [9.685, 7.836, 5.368], [3.627, 3.867, 14.94], [9.375, 4.174, 14.942], [7.73, 6.647, 10.015], [9.964, 6.313, 18.254], [1.686, 10.475, 15.132], [8.313, 1.182, 18.144], [4.681, 2.145, 12.572], [9.068, 1.298, 9.637], [3.119, 2.075, 12.066], [4.376, 4.826, 8.143], [2.057, 2.234, 10.862], [6.915, 9.192, 10.969], [1.97, 3.765, 10.288], [0.751, 4.519, 9.489], [0.984, 4.418, 7.899], [2.567, 1.213, 9.71], [5.062, 8.428, 12.642], [9.368, 2.627, 7.392], [2.324, 3.307, 15.687], [7.318, 6.586, 5.237], [1.026, 5.926, 5.642], [5.529, 4.662, 5.782], [1.185, 9.654, 19.739], [3.9, 6.312, 22.042], [6.387, 1.066, 23.801], [3.9, 9.811, 22.044], [6.462, 3.056, 19.684], [6.429, 6.312, 21.844], [1.182, 6.308, 21.865], [5.179, 4.64, 20.2], [6.386, 4.563, 23.799], [3.587, 1.058, 23.862], [4.264, 0.533, 16.377], [8.827, 8.06, 23.865], [1.141, 4.558, 23.821], [6.387, 8.068, 23.794], [9.156, 2.805, 22.05], [4.809, 2.931, 18.461], [6.699, 9.564, 19.756], [3.909, 8.171, 18.504], [5.32, 8.057, 20.235], [10.46, 4.534, 20.204], [4.946, 6.418, 18.325], [6.429, 9.819, 21.84], [2.438, 6.309, 23.445], [7.904, 9.23, 16.532], [1.111, 6.234, 19.588], [9.103, 4.455, 18.528], [10.274, 1.057, 22.345], [6.333, 10.404, 16.194], [7.68, 9.81, 23.429], [0.334, 9.583, 17.962], [1.183, 9.81, 21.864], [3.114, 10.04, 19.138], [2.49, 4.475, 19.792], [2.438, 2.807, 23.444], [7.822, 4.719, 20.193], [10.271, 4.556, 22.347], [7.694, 7.825, 19.133], [7.679, 6.31, 23.432], [2.438, 9.809, 23.445], [9.156, 9.808, 22.048], [0.202, 3.24, 18.014], [2.434, 7.758, 19.744], [6.431, 2.808, 21.842], [1.214, 2.843, 19.696], [10.372, 7.821, 15.906], [8.442, 10.334, 19.029], [7.679, 2.806, 23.431], [3.587, 8.059, 23.861], [5.018, 4.561, 22.325], [3.873, 4.727, 18.342], [6.543, 6.232, 19.704], [1.184, 2.803, 21.863], [3.902, 2.81, 22.046], [9.343, 8.328, 17.648], [4.271, 0.993, 18.336], [2.237, 5.874, 17.741], [5.017, 8.063, 22.323], [5.019, 1.061, 22.325], [5.451, 9.118, 15.002], [1.142, 8.06, 23.822], [8.825, 4.556, 23.863], [0.062, 5.163, 14.66], [10.272, 8.059, 22.347], [8.428, 2.48, 19.115], [0.386, 1.019, 20.201], [10.484, 8.035, 20.208], [1.143, 1.061, 23.822], [8.829, 1.056, 23.863], [9.252, 1.191, 16.797], [9.157, 6.309, 22.053], [3.586, 4.561, 23.86], [5.568, 1.026, 20.116], [4.5, 2.739, 14.111], [0.248, 9.036, 14.221], [1.152, 1.76, 16.484], [6.732, 1.338, 17.748], [6.881, 6.594, 15.86], [7.222, 1.385, 15.107], [4.617, 4.417, 16.18], [5.486, 9.581, 18.13], [2.414, 1.889, 18.339], [7.934, 4.412, 14.178], [9.34, 0.06, 14.284], [6.797, 7.632, 13.975], [2.308, 7.968, 14.011], [6.89, 4.655, 18.054], [8.751, 4.282, 16.467], [6.7, 4.771, 15.978], [5.547, 3.186, 11.745], [1.63, 6.284, 15.631], [3.389, 9.376, 15.118], [7.207, 4.408, 12.041], [3.913, 6.522, 12.408]]}, "structure_after_r2SCAN": {"cell_angstrom": [10.5, 10.5, 29.0], "elements": "Si Si Si O O Si O Si O O O O O Si O Si O Si O O O Si O O Si O O O O O Si Si Si O Si Si O Si O O O O Si O Si O O O O O Si Si O O O Si Si O O O Si O O Si O O O O O O O O Hf O O O Hf O O O O O O O O O O O Hf Hf O O O O Hf O Hf Hf Hf Hf Hf O O O O Hf O Hf O Hf Hf O O O O Hf O O Hf O Hf Hf Hf O O Hf Hf O Hf Hf O O O O Hf O O O O O O O O O O Gd Gd O O O O O O O O Gd O O O Zr O Gd Zr Gd Gd", "tags": "100000100111101010100010000011111100110000011010001111111110111101101000122212212212222111111221112121211212122211211122211221112212212111221221111111111111111111111", "positions_angstrom": [[5.588, 9.494, 11.617], [4.351, 6.326, 8.718], [2.448, 8.462, 7.87], [2.838, 4.144, 6.03], [7.627, 9.33, 5.172], [5.653, 1.527, 7.619], [5.185, 0.768, 8.935], [7.677, 0.293, 5.866], [6.146, 0.677, 6.3], [5.521, 0.481, 12.34], [8.733, 7.525, 12.376], [3.971, 6.265, 10.272], [3.432, 4.886, 14.056], [7.079, 5.138, 5.972], [9.99, 2.062, 14.492], [1.261, 4.443, 6.279], [9.932, 3.695, 10.01], [0.442, 7.311, 6.22], [4.307, 9.579, 10.614], [1.574, 8.473, 6.486], [0.241, 3.421, 5.478], [9.214, 2.897, 5.795], [6.181, 5.693, 13.053], [8.537, 1.519, 5.135], [8.112, 7.9, 5.802], [5.745, 7.101, 8.56], [7.882, 7.853, 7.423], [10.353, 6.924, 7.671], [0.57, 6.009, 9.985], [8.641, 2.463, 11.875], [0.189, 7.392, 9.207], [9.712, 2.215, 10.753], [8.267, 7.946, 10.89], [9.588, 8.294, 9.999], [7.291, 6.694, 8.412], [4.309, 4.074, 6.708], [3.266, 7.72, 16.436], [9.016, 0.77, 14.824], [3.362, 9.729, 8.218], [4.557, 2.524, 7.02], [8.149, 4.062, 5.41], [8.451, 0.153, 7.284], [8.473, 1.536, 8.152], [0.683, 1.726, 11.287], [3.843, 0.081, 9.448], [7.405, 5.312, 7.564], [1.454, 8.38, 9.151], [3.285, 7.091, 7.784], [7.002, 2.208, 8.222], [9.685, 7.836, 5.368], [3.903, 3.529, 14.81], [9.605, 3.66, 14.654], [7.796, 6.581, 9.982], [10.233, 5.759, 17.906], [1.829, 9.961, 14.776], [8.587, 0.631, 17.852], [4.902, 2.018, 12.403], [9.156, 1.224, 9.58], [3.287, 2.059, 12.038], [4.376, 4.826, 8.143], [2.181, 2.195, 10.865], [7.061, 9.074, 10.93], [2.022, 3.711, 10.261], [0.776, 4.458, 9.5], [0.984, 4.418, 7.899], [2.698, 1.162, 9.735], [5.246, 8.268, 12.592], [9.368, 2.627, 7.392], [2.618, 2.851, 15.47], [7.318, 6.586, 5.237], [1.026, 5.926, 5.642], [5.529, 4.662, 5.782], [1.403, 9.044, 19.436], [4.209, 5.71, 21.732], [6.696, 0.464, 23.492], [4.209, 9.21, 21.734], [6.74, 2.481, 19.359], [6.738, 5.71, 21.535], [1.491, 5.706, 21.556], [5.467, 4.067, 19.909], [6.695, 3.962, 23.489], [3.896, 0.456, 23.552], [4.427, 0.092, 16.152], [9.136, 7.458, 23.555], [1.45, 3.957, 23.512], [6.696, 7.467, 23.485], [9.465, 2.203, 21.74], [5.027, 2.359, 18.222], [6.937, 8.996, 19.455], [4.15, 7.611, 18.24], [5.608, 7.494, 19.94], [10.713, 3.972, 19.9], [5.189, 5.871, 18.087], [6.738, 9.217, 21.531], [2.748, 5.707, 23.135], [8.051, 8.754, 16.144], [1.367, 5.665, 19.306], [9.369, 3.896, 18.232], [10.583, 0.455, 22.035], [6.487, 9.987, 15.982], [7.989, 9.208, 23.12], [0.524, 8.891, 17.672], [1.492, 9.208, 21.554], [3.317, 9.462, 18.868], [2.725, 3.872, 19.534], [2.747, 2.206, 23.135], [8.095, 4.153, 19.884], [10.58, 3.955, 22.038], [7.914, 7.253, 18.758], [7.988, 5.708, 23.122], [2.747, 9.207, 23.136], [9.465, 9.206, 21.738], [0.446, 2.691, 17.722], [2.692, 7.19, 19.476], [6.74, 2.206, 21.532], [1.436, 2.267, 19.41], [10.426, 7.322, 15.479], [8.67, 9.734, 18.665], [7.988, 2.204, 23.121], [3.896, 7.457, 23.551], [5.327, 3.96, 22.016], [4.133, 4.169, 18.128], [6.81, 5.656, 19.411], [1.493, 2.202, 21.553], [4.211, 2.209, 21.736], [9.474, 7.756, 17.26], [4.448, 0.438, 18.124], [2.501, 5.333, 17.532], [5.326, 7.461, 22.014], [5.328, 0.46, 22.015], [5.573, 8.587, 14.969], [1.452, 7.459, 23.512], [9.134, 3.954, 23.553], [0.325, 4.604, 14.351], [10.581, 7.458, 22.037], [8.721, 1.908, 18.85], [0.625, 0.415, 19.9], [10.761, 7.417, 19.949], [1.452, 0.459, 23.512], [9.138, 0.454, 23.554], [9.488, 0.648, 16.481], [9.466, 5.707, 21.743], [3.895, 3.959, 23.55], [5.826, 0.424, 19.829], [4.901, 2.541, 13.961], [0.384, 8.473, 13.714], [1.416, 1.252, 16.161], [6.992, 0.855, 17.504], [7.313, 6.127, 15.825], [7.416, 0.876, 14.834], [4.874, 4.024, 16.064], [5.691, 9.071, 17.86], [2.621, 1.322, 18.094], [8.157, 4.046, 13.96], [9.518, -0.452, 13.963], [7.165, 7.378, 14.052], [2.534, 7.484, 13.756], [7.147, 4.045, 17.788], [8.999, 3.725, 16.192], [6.957, 4.312, 15.736], [5.7, 3.067, 11.507], [1.774, 5.826, 15.462], [3.529, 8.902, 14.91], [7.426, 4.261, 11.819], [4.131, 6.293, 12.405]]}, "run_times": ["melt and quench of 2 cells with the learned potential PET-MAD, 64 runs (165 atoms): 2,067 to 12,737 s each on 4 vCPUs (AMD EPYC, Intel Xeon).", "r²SCAN relaxation in VASP, 128 runs (165 atoms): 1,001 to 4,158 s each on 16 vCPUs (AMD EPYC, Intel Xeon).", "HSE06 single point in VASP, 4 runs (165 atoms): 1,374 to 1,859 s each on 16 vCPUs (AMD EPYC, Intel Xeon)."]}